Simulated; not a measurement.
{"formula": "CaBi4S7", "space_group": "Cm", "property": "phonon spectrum", "method": {"name": "harmonic phonons by finite displacements in r²SCAN+rVV10", "program": "Our DFT code for the forces and phonopy 4.13 for the interpolation, with our own scripts for the force constants and sums", "known_error": "In our tests of r²SCAN, 11 of 136 crystals with a measured structure had an imaginary mode, and in 7 crystals whose lowest mode was at 20i to 73i cm⁻¹, VASP's lay within 9 cm⁻¹ of it."}, "notes": ["The force constants are from frozen waves at 6 distinct wavevectors, on a superlattice that is at least 7 Å across.", "The LO–TO splitting is from Born charges and ε∞ found by perturbation theory in our DFT code with r²SCAN.", "The optical frequencies at Γ are without the shift of the longitudinal modes.", "The zone's boundary is listed only where a wave doubles the cell.", "The dispersion's lines are in the reciprocal axes of the conventional cell, and run from Γ up to the wave that doubles the primitive cell. A point with * is interpolated, which is least sure for the lowest branches, and can make a real mode imaginary. At ζ = 0 the longitudinal modes have their shift for that direction. On a superlattice under 10 Å across, a low mode with * can be off by half or more, as one was in our test of HfVGe.", "A negative frequency is an imaginary one.", "Wavevectors q are in the reciprocal axes of the conventional cell.", "The vibrations are calculated without spin–orbit coupling, which can shift them with such heavy atoms.", "The remaining notes are on the crystal's structure and ground state.", "Without spin–orbit coupling, the gap in r²SCAN+rVV10 of a compound of Pb, Bi or Po can be far wider than the real one, as it is in PbTe and Bi₂Te₃.", "With spin–orbit coupling a gap in r²SCAN+rVV10 is usually too narrow, so it needn't be nearer the real one than the gap without."], "caution": "Some of these results are doubtful; see the notes after them.", "structure": {"cell": {"a": 13.419, "b": 3.987, "c": 11.855, "beta": 104.1}, "sites": [["Ca", "2a", 0, 0, 0], ["Bi", "2a", 0.1259, 0, 0.4453], ["Bi", "2a", 0.2505, 0, 0.8616], ["Bi", "2a", 0.425, 0, 0.5844], ["Bi", "2a", 0.767, 0, 0.1867], ["S", "2a", 0.0703, 0, 0.656], ["S", "2a", 0.1399, 0, 0.2152], ["S", "2a", 0.3804, 0, 0.072], ["S", "2a", 0.4801, 0, 0.3836], ["S", "2a", 0.6421, 0, 0.9705], ["S", "2a", 0.7868, 0, 0.4591], ["S", "2a", 0.8569, 0, 0.7868]], "relaxed_in": "r²SCAN+rVV10", "starting_structure": "a calculated one from the Alexandria database"}, "values": {"has_imaginary_modes": true, "most_imaginary_frequency_cm-1": -13, "most_imaginary_at": "q = (0, 0, 1/2)", "highest_frequency_cm-1": 312, "optical_frequencies_at_gamma_cm-1": [9, 30, 40, 47, 48, 59, 69, 82, 84, 91, 93, 116, 126, 155, 164, 178, 180, 186, 192, 202, 215, 223, 223, 230, 232, 240, 246, 248, 255, 272, 277, 285, 301], "highest_longitudinal_frequency_at_gamma_cm-1": 312, "frequencies_at_zone_boundary_cm-1": {"q = (0, 0, 1/2)": [-13, 20, 20, 27, 37, 38, 44, 49, 58, 73, 85, 85, 90, 102, 112, 127, 156, 164, 180, 180, 192, 199, 214, 220, 223, 227, 232, 240, 240, 247, 254, 267, 273, 281, 289, 311], "q = (1, 0, 0)": [24, 32, 33, 34, 40, 42, 46, 48, 67, 70, 82, 96, 112, 128, 129, 138, 146, 169, 182, 186, 191, 196, 207, 221, 222, 228, 230, 235, 242, 244, 250, 265, 278, 280, 293, 305], "q = (1, 0, 1/2)": [25, 27, 30, 34, 41, 41, 42, 45, 70, 72, 78, 99, 113, 129, 130, 139, 145, 168, 172, 186, 191, 199, 209, 221, 221, 228, 230, 236, 242, 244, 253, 265, 276, 280, 293, 304], "q = (1/2, 1/2, 1/2)": [33, 41, 47, 51, 53, 55, 58, 69, 76, 88, 94, 99, 113, 120, 140, 152, 159, 168, 177, 190, 195, 206, 206, 209, 215, 220, 225, 232, 237, 244, 250, 256, 260, 264, 268, 298], "q = (1/2, 1/2, 0)": [35, 41, 47, 51, 54, 56, 62, 65, 79, 86, 95, 103, 111, 120, 140, 146, 160, 170, 182, 186, 196, 203, 207, 210, 218, 223, 224, 233, 238, 244, 248, 254, 259, 263, 270, 298]}, "dispersion_cm-1": {"(ζ, 0, 0)": {"ζ = 0": [0, 0, 0, 9, 30, 40, 49, 51, 61, 71, 84, 84, 91, 94, 116, 137, 164, 176, 180, 184, 192, 195, 202, 219, 223, 230, 232, 240, 244, 247, 254, 268, 277, 284, 289, 304], "ζ = 1/2*": [18, 21, 27, 34, 39, 45, 46, 53, 55, 64, 82, 95, 97, 114, 121, 142, 156, 172, 182, 183, 191, 194, 205, 220, 222, 229, 231, 239, 241, 245, 253, 267, 277, 282, 292, 305], "ζ = 1": [24, 32, 33, 34, 40, 42, 46, 48, 67, 70, 82, 96, 112, 128, 129, 138, 146, 169, 182, 186, 191, 196, 207, 221, 222, 228, 230, 235, 242, 244, 250, 265, 278, 280, 293, 305]}, "(0, ζ, 0)": {"ζ = 0": [0, 0, 0, 18, 30, 40, 47, 49, 59, 69, 82, 89, 93, 116, 125, 145, 155, 178, 180, 182, 186, 202, 215, 223, 223, 230, 231, 236, 246, 248, 255, 272, 277, 279, 285, 301], "ζ = 1/12*": [-10, 12, 26, 32, 34, 46, 51, 53, 59, 69, 82, 89, 102, 115, 127, 153, 157, 176, 181, 185, 187, 203, 213, 219, 225, 227, 229, 235, 245, 247, 253, 269, 275, 279, 283, 300], "ζ = 1/2*": [35, 41, 49, 50, 55, 56, 61, 65, 80, 90, 92, 102, 110, 125, 141, 148, 157, 169, 183, 191, 194, 199, 202, 210, 216, 221, 225, 235, 238, 244, 249, 255, 258, 264, 270, 298], "ζ = 1": [24, 32, 33, 34, 40, 42, 46, 48, 67, 70, 82, 96, 112, 128, 129, 138, 146, 169, 182, 186, 191, 196, 207, 221, 222, 228, 230, 235, 242, 244, 250, 265, 278, 280, 293, 305]}, "(0, 0, ζ)": {"ζ = 0": [0, 0, 0, 9, 32, 40, 47, 49, 61, 70, 84, 90, 91, 98, 118, 126, 155, 164, 180, 180, 192, 198, 215, 222, 223, 228, 232, 240, 240, 247, 252, 267, 275, 278, 289, 312], "ζ = 1/4*": [-11, 12, 16, 21, 31, 39, 46, 49, 61, 70, 84, 88, 90, 99, 115, 126, 156, 164, 180, 180, 192, 199, 214, 221, 223, 227, 232, 240, 240, 247, 253, 267, 274, 280, 289, 311], "ζ = 1/2": [-13, 20, 20, 27, 37, 38, 44, 49, 58, 73, 85, 85, 90, 102, 112, 127, 156, 164, 180, 180, 192, 199, 214, 220, 223, 227, 232, 240, 240, 247, 254, 267, 273, 281, 289, 311]}}, "density_of_states": {"bin_width_cm-1": 20, "percent_of_modes": [1, 7, 12, 7, 7, 4, 4, 4, 6, 8, 10, 10, 9, 7, 3, 1], "percent_imaginary": 0.1}, "mean_frequency_cm-1": null, "zero_point_energy_meV_per_atom": null, "vibrational_entropy_J_per_K_mol_atoms": null, "isochoric_heat_capacity_J_per_K_mol_atoms": null}, "ground_state": {"method": "r²SCAN+rVV10", "program": "our DFT code", "energy_above_hull_meV_per_atom": 24, "magnetic_order": "none"}, "notes_on_the_results": {"notes": ["There are imaginary modes at 1 of the 6 wavevectors that were calculated. The lowest calculated mode is 13i cm⁻¹ at q = (0, 0, 1/2). It has 81% of its kinetic energy on Bi and 16% on S, and moves the atoms mostly along b. Bi moves furthest. So the crystal would probably distort at 0 K, unless zero-point motion prevents it. Heat can make such a structure stable, which harmonic phonons can't show.", "The sums over the modes don't count as values, since they need every mode to be real. With every imaginary mode taken as a real one of the same size, the sums over the zone give a mean frequency of 160 cm⁻¹, a zero-point energy of 29.7 meV per atom, and at 298 K an entropy of 37.2 and a heat capacity of 23.5 J/(K·mol of atoms)."]}, "run_times": {"this_property": ["Our DFT code, r²SCAN+rVV10 single point (12 atoms, 96 k-points): 30 s on 4 vCPUs (AMD EPYC).", "Our DFT code, r²SCAN+rVV10 single point, 192 runs: from 7 s (12 atoms, 96 k-points) to 64 s (24 atoms, 48 k-points) on 16 vCPUs, summing to 65 min.", "Our DFT code, r²SCAN DFPT permittivity and Born charges with their ground state (12 atoms, 80 k-points, further k-points of its own for the field's response): 94 s on 16 vCPUs (AMD EPYC).", "phonopy, phonon spectrum and thermal properties from given force constants (12 atoms): 4 s on 4 vCPUs (AMD EPYC).", "phonopy, phonon density of states from given force constants (12 atoms): 2 s on 4 vCPUs (AMD EPYC).", "phonopy, phonon dispersion from given force constants (12 atoms): 1 s on 4 vCPUs (AMD EPYC).", "Together these used 18 vCPU-hours."]}}